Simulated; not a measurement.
{"formula": "PuICl2", "space_group": "Cmcm", "property": "effective masses", "method": {"name": "r²SCAN+rVV10 without spin–orbit coupling or phonons, as the bare bands' conductivity masses, averaged over each edge's carriers at 300 K", "program": "The DFT code and BoltzTraP2 26.3.1"}, "notes": ["A carrier's mass is the harmonic mean over directions.", "The distance to the next band is the least at one k-point, among the states within 0.1 eV of the edge.", "A density-of-states mass is that of one band with both spins which would hold as many carriers.", "The moments are held in their order, which a real crystal may have lost at 300 K. Another order, even of nearly the same energy, can halve or double a heavy mass.", "In reality an actinide's 5f bands are much changed by spin–orbit coupling and by correlation, which are left out, so the figures for any edge that is made of them are only a rough guide.", "Coordinates of k are in the reciprocal axes of the conventional cell.", "The remaining notes are on the crystal's structure and ground state.", "A partly filled 5f shell has several states in r²SCAN, and a calculation can end in one that is up to 0.1 eV per atom above the lowest, with another gap and another ranking of the magnetic orders.", "r²SCAN puts the filled 5f levels of plutonium too high and the empty ones too low, so the real gap may be much wider than r²SCAN's, as it was by 1.5 to 2 eV in our tests of three dioxides.", "The ground state's two gaps alone don't show whether spin–orbit coupling has inverted the bands.", "With spin–orbit coupling a gap in r²SCAN+rVV10 is usually too narrow, unless the bands are inverted, so it needn't be nearer the real one than the gap without.", "r²SCAN+rVV10 can choose the wrong magnetic order, or give one to a crystal that really has none."], "caution": "Some of these results are doubtful; see the notes after them.", "structure": {"cell": {"a": 4.417, "b": 11.535, "c": 8.54}, "sites": [["Pu", "4c", 0, 0.2622, 0.25], ["I", "4c", 0, 0.5509, 0.25], ["Cl", "8f", 0, 0.16, 0.5626]], "relaxed_in": "r²SCAN+rVV10", "starting_structure": "a calculated one from the Alexandria database"}, "values": {"electron_mass_mₑ": 7.4, "electron_masses_by_direction_mₑ": {"along a": 4.2, "along b": 7.8, "along c": 25}, "electron_density_of_states_mass_mₑ": 5.4, "effective_density_of_conduction_states_at_300_K_per_cm3": 3.1e+20, "conduction_bottom_at": "Γ", "distance_to_the_next_conduction_band_of_its_spin_eV": 0.0, "distance_to_the_conduction_bottom_of_the_other_spin_eV": 1.72, "hole_mass_mₑ": 5.4, "hole_masses_by_direction_mₑ": {"along a": 3.2, "along c": 8.1, "along b": 8.3}, "hole_density_of_states_mass_mₑ": 3.8, "effective_density_of_valence_states_at_300_K_per_cm3": 1.8e+20, "valence_top_at": "zone-boundary point k = (0, 1, 0)", "distance_to_the_next_valence_band_of_its_spin_eV": 0.0, "distance_to_the_valence_top_of_the_other_spin_eV": 0.52}, "ground_state": {"method": "r²SCAN+rVV10", "program": "dft", "energy_above_hull_meV_per_atom": 12, "magnetic_order": "ferromagnetic"}, "notes_on_the_results": {"notes": ["HSE06 puts the valence top at Γ, so the holes' masses may differ from these.", "The gap of these bands, 0.63 eV, is well under HSE06's, 2.43, so their edges may be other states than the real ones, or have other shapes.", "The remaining notes are on the crystal's structure and ground state.", "The crystal's relaxation moved far from the starting structure.", "The crystal's strongest bonds, judged by their lengths, formed layers before its relaxation, and now form a three-dimensional network.", "The ground state's moments on plutonium are the spins alone, without the orbital moments that spin–orbit coupling brings. The real moments on plutonium, and their order, may be quite different, or they may vanish."], "on_the_method": {"known_error": "We have no test on magnets or on bands as narrow as its electrons' and holes', whose masses depend strongly on the functional, and whose real carriers often hop as small polarons."}}, "run_times": {"this_property": ["r²SCAN+rVV10 single point with band energies, 6 runs (8 atoms, 240 k-points, spin-polarised): from 49 s (bands at 52 k-points) to 69 s (bands at 320 k-points) on 16 vCPUs (Intel Xeon), summing to 6.1 min.", "BoltzTraP2, band interpolation and Boltzmann transport (8 atoms, 10 bands, 460 irreducible k-points): 19 s on 4 vCPUs (Intel Xeon).", "Together these used 99 vCPU-minutes."]}}